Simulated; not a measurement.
{"formula": "CrO3", "space_group": "C2/c", "property": "spin–orbit splittings at the band edges", "method": {"name": "r²SCAN with spin–orbit coupling", "program": "dft", "known_error": "In our tests on 11 semiconductors with no atom heavier than tellurium, r²SCAN's split-off energies were typically 5% under the measured ones (in Carrier and Wei, arXiv:cond-mat/0403409), while its gaps are usually too narrow, and its spin splittings have had only one test against measurement (Sakano et al., arXiv:1205.3005)."}, "notes": ["The bands, and so the gap, were made self-consistent with spin–orbit coupling, with no atom moved.", "The crystal has an inversion, which with time reversal keeps every level twofold, so no band's spins are split.", "Coordinates of k are in the reciprocal axes of the conventional cell.", "The remaining notes are on the crystal's structure and ground state.", "In a chromate or an alkali metal's vanadate, the gap in r²SCAN+rVV10 can be too wide, as four were by 15 to 23% in our tests."], "values": {"r²SCAN_gap_without_the_coupling_eV": 2.57, "r²SCAN_gap_with_the_coupling_eV": 2.57, "valence_top_at": "Γ", "conduction_bottom_at": "near k = (0, 0.67, 0)", "valence_spin_splitting_meV": 0, "valence_spin_splitting_coefficient_α_eV_Å": 0, "conduction_spin_splitting_meV": 0, "conduction_spin_splitting_coefficient_α_eV_Å": 0}, "measured": ["Measured on CrO3 (Ama2): band gap 2.0 eV.", "Measured on CrO3 (Ama2): optical gap 2.0 eV.", "Measured on CrO3 (Ama2): optical gap 2.0 eV (crystalline)."], "structure": {"cell": {"a": 9.706, "b": 8.708, "c": 5.738, "beta": 110.39}, "sites": [["Cr", "8f", 0.2136, 0.0931, 0.2355], ["O", "8f", 0.1159, 0.3985, 0.6631], ["O", "8f", 0.1492, 0.0043, 0.4509], ["O", "8f", 0.1515, 0.2612, 0.1923]], "relaxed_in": "r²SCAN+rVV10", "starting_structure": "a calculated one from the Alexandria database"}, "ground_state": {"method": "r²SCAN+rVV10", "program": "dft", "energy_above_hull_meV_per_atom": 55, "magnetic_order": "none"}, "notes_on_the_results": {"notes": ["Without the coupling, neither edge is a threefold level that lies clear of the other bands, so no split-off energy is given.", "The remaining notes are on the crystal's structure and ground state.", "Another structure of this formula, one from the Materials Project in space group Ama2, lies 12 meV per atom below the crystal."]}, "run_times": {"this_property": ["r²SCAN single point (16 atoms, 45 k-points): 13 s on 4 vCPUs (AMD EPYC).", "r²SCAN single point (16 atoms, 175 k-points): 11 s on 16 vCPUs (AMD EPYC).", "r²SCAN single point with band energies (16 atoms, 45 k-points, bands at 97 k-points): 8 s on 16 vCPUs (AMD EPYC).", "r²SCAN single point with band energies, 2 runs (16 atoms, 45 k-points): 13 s (bands at 8 k-points) and 20 s (bands at 42 k-points) on 4 vCPUs (AMD EPYC).", "r²SCAN+SOC single point with band energies (16 atoms, 45 k-points, with a search for the band edges over many further k-points): 15 s on 16 vCPUs (AMD EPYC).", "Together these used 12 vCPU-minutes."]}}